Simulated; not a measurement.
{"formula": "CaCo(AsO4)F", "space_group": "C2/c", "property": "magnetic ordering temperature, exchange couplings and magnons", "method": {"name": "r²SCAN+U (U = 2.3 eV on Co) fit to collinear orders' energies, with a classical Monte Carlo", "program": "The DFT code and UppASD 6.0.2", "known_error": "On oxides and fluorides with a U it was mostly too low, and came within a quarter of the measured ordering temperature for 7 of 9 in our first test but only 1 of 11 in a second, where it gave 0.1 to 2 times the measured one, and it was far too high for a ferromagnetic iodide."}, "notes": ["The couplings are from the energies of collinear orders, with the relaxed crystal held. 16 runs were made, in cells of up to 32 atoms. The k-meshes have 24 to 48 points.", "The magnons are from linear spin-wave theory without anisotropy.", "The Curie–Weiss temperature is much rougher than an ordering temperature, and can have the wrong sign where couplings compete.", "A coupling's neighbours are the number of such pairs that an atom of its first site has, on average.", "With the same couplings, quantum spins S would have mean-field and Curie–Weiss temperatures (S + 1)/S times as large as these classical ones.", "With a U the couplings and magnons may still be too strong. Classical spins order too low, which can hide that in the temperature.", "The remaining notes are on the crystal's structure and ground state.", "In our tests on oxides, the gap in r²SCAN with a U missed measured ones by 0.5 eV on average, and was about as often too wide as too narrow.", "r²SCAN+U can choose the wrong magnetic order, or give one to a crystal that really has none."], "structure": {"cell": {"a": 6.726, "b": 9.038, "c": 7.147, "beta": 114.42}, "sites": [["Ca", "4e", 0, 0.3366, 0.25], ["Co", "4a", 0, 0, 0], ["As", "4e", 0, 0.6808, 0.25], ["O", "8f", 0.116, 0.2157, 0.6241], ["O", "8f", 0.1771, 0.4367, 0.9254], ["F", "4e", 0, 0.0918, 0.25]], "relaxed_in": "r²SCAN+U (U = 2.3 eV on Co)", "starting_structure": "a calculated one from the Open Quantum Materials Database"}, "values": {"neel_temperature_K": 22, "mean_field_temperature_K": 35, "curie_weiss_temperature_K": -34, "model_keeps_the_order": true, "magnon_bandwidth_meV": 6.1, "fastest_magnon_speed_km_per_s": 2.8, "slowest_magnon_speed_km_per_s": 1.9, "mean_spins_with_what_they_induce_μB": {"Co": 3.0}, "chief_couplings": [{"pair": "Co–Co", "distance_Å": 3.57, "neighbours": 2, "spins": "opposed", "J_meV": -3.2}, {"pair": "Co–Co", "distance_Å": 5.63, "neighbours": 2, "spins": "opposed", "J_meV": -0.86}, {"pair": "Co–Co", "distance_Å": 5.63, "neighbours": 2, "spins": "opposed", "J_meV": -0.04}, {"pair": "Co–Co", "distance_Å": 5.88, "neighbours": 4, "spins": "parallel", "J_meV": 0.03}, {"pair": "Co–Co", "distance_Å": 6.18, "neighbours": 2, "spins": "opposed", "J_meV": -0.34}, {"pair": "Co–Co", "distance_Å": 7.15, "neighbours": 2, "spins": "parallel", "J_meV": 0.01}]}, "ground_state": {"method": "r²SCAN+U", "program": "dft", "energy_above_hull_meV_per_atom": 0, "magnetic_order": "antiferromagnetic"}, "notes_on_the_results": {"notes": ["They are fitted to E = −Σ J e·e over pairs of unit vectors, so a positive J favours parallel spins. There are 7 couplings, out to 7.1 Å, which take in those of longer bonds. Of the couplings, 1 is too small to tell from none, and taken as none. The fit misses the energies by 0.00 meV per spin, where those energies span 8.9 meV per spin.", "All of one atom's couplings add up to: Co +9.04 meV. In such a sum each counts as positive where it favours this order. In the model, parallel spins lie 8.9 meV per spin above this order, with the structure held.", "In the model this order is stable against every small turn, so no spiral, canting or other order lies lower."]}, "run_times": {"this_property": ["r²SCAN+U single point, 15 runs (spin-polarised): from 10 s to 20 s (both of those: 32 atoms, 24 k-points) on 16 vCPUs (AMD EPYC), summing to 3.9 min.", "r²SCAN+U single point (16 atoms, 48 k-points, spin-polarised): 24 s on 4 vCPUs (AMD EPYC).", "UppASD, classical Heisenberg Monte Carlo temperature scan with the model's ground state and spin waves (4 spins and 28 couplings per cell, supercells of some thousands of spins): 36 s on 16 vCPUs (AMD EPYC).", "Together these used 73 vCPU-minutes."]}}